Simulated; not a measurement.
{"formula": "YbHf(PO4)2", "space_group": "C2/m", "property": "relaxed structure and formation energy", "method": {"name": "r²SCAN", "program": "dft", "known_error": "On oxides and halides in our tests, it missed measured formation enthalpies by 0.07 eV per atom and volumes by 1% on average. Its competing phases and elements may have used any of our builds. Put on one zero, their energies agreed within 0.13 meV per atom in nine of ten, but about one magnetic run in fifty ended in another state."}, "notes": ["A learned potential took the relaxation's first steps, and DFT finished it. No distortion of lower symmetry was looked for, except any that an order of spins or orbitals brings, so the crystal may be unstable against one.", "The hull is built from a list of measured and predicted phases of these elements, in the same method. Most of those were relaxed by a learned potential and then loosely by DFT, which in a few left the potential's cell as it was.", "In our tests the cohesive energies of 22 transition metals missed by 0.4 eV per atom on average, and a compound carries its elements' errors in proportion.", "A label such as O1 counts that element's sites, in the structure's order.", "Through its 6 O, Yb shares edges with 2 Hf, and corners with 6 P. Through its 6 O, Hf shares edges with 2 Yb, and corners with 6 P. Through its 4 O, P shares corners with 3 Yb and 3 Hf.", "The formation energy is relative to fcc Yb, hcp Hf, black P (measured enthalpies usually start from red P or else from white P, which lies higher) and O₂ molecules.", "Our list of phases has no other structure of this formula, so none was compared.", "r²SCAN binds trivalent Yb too weakly, by about 0.6 eV for each Yb atom beyond its usual error, and divalent YbCl₂ by 0.4, in our tests against measurement.", "With spin–orbit coupling a gap in r²SCAN is usually too narrow, so it needn't be nearer the real one than the gap without."], "caution": "Some of these results are doubtful; see the notes after them.", "structure": {"cell": {"a": 8.216, "b": 5.354, "c": 7.134, "beta": 90.91}, "sites": [["Yb", "2a", 0, 0, 0], ["Hf", "2c", 0, 0, 0.5], ["P", "4i", 0.3592, 0, 0.7369], ["O", "4i", 0.24, 0, 0.5692], ["O", "4i", 0.2803, 0, 0.925], ["O", "8j", 0.032, 0.2626, 0.2838]], "relaxed_in": "r²SCAN", "before_relaxation": {"source": "a calculated one from the Alexandria database", "space_group": "C2/m", "cell": {"a": 8.28, "b": 5.347, "c": 7.131, "beta": 90.14}, "sites": [["Yb", "2a", 0, 0, 0], ["Hf", "2c", 0, 0, 0.5], ["P", "4i", 0.3549, 0, 0.7405], ["O", "4i", 0.2364, 0, 0.5724], ["O", "4i", 0.2741, 0, 0.9294], ["O", "8j", 0.0357, 0.2606, 0.2821]]}}, "values": {"formation_energy_eV_per_atom": -3.012, "energy_above_hull_meV_per_atom": 71, "cohesive_energy_eV_per_atom": 6.17, "band_gap_eV": 0.11, "gap_is_direct": true, "least_direct_gap_eV": 0.11, "density_g_per_cm3": 5.73, "volume_Å3_per_atom": 13.07, "magnetic_order": "none", "formation_energy_with_spin_orbit_eV_per_atom": -3.003, "band_gap_with_spin_orbit_eV": 0.0, "states_at_fermi_level_with_spin_orbit_per_eV_per_atom": null, "dimensions_of_bonding": 3, "is_polar": false, "nearest_neighbours_Å": {"P–O": 1.5, "Hf–O": 2.03, "Yb–O": 2.37}, "neighbours": {"Yb": "6 O (2 at 2.37 and 4 at 2.48 Å) [YbO₆ octahedron, angles 69 to 111°; 4 more O at 3.27 Å]", "Hf": "6 O (2 at 2.03 and 4 at 2.11 Å) [HfO₆ octahedron, angles 84 to 96°]", "P": "4 O (1 at 1.50, 1 at 1.53 and 2 at 1.56 Å)", "O1": "1 P at 1.53 Å and 1 Hf at 2.03 Å (P–O–Hf 143°)", "O2": "1 P at 1.50 Å and 1 Yb at 2.37 Å", "O3": "1 P at 1.56 Å, 1 Hf at 2.11 Å (P–O–Hf 134°) and 1 Yb at 2.48 Å"}, "shortest_distances_of_other_pairs_Å": {"Yb–Hf": 3.57}, "lowest_mixture_of_other_formulas": [{"formula": "YbPO4", "space_group": "I4_1/amd", "share_of_atoms": 0.5, "formation_energy_eV_per_atom": -3.079, "structure_is_from": "the Materials Project"}, {"formula": "Hf2O(PO4)2", "space_group": "C2/m", "share_of_atoms": 0.433, "formation_energy_eV_per_atom": -3.12, "structure_is_from": "the Materials Project"}, {"formula": "HfO2", "space_group": "P2_1/c", "share_of_atoms": 0.05, "formation_energy_eV_per_atom": -3.802, "structure_is_from": "the Materials Project"}, {"formula": "P", "space_group": "P2/c", "share_of_atoms": 0.017, "formation_energy_eV_per_atom": -0.02, "lies_below_the_elements_reference": true}], "energy_above_that_mixture_meV_per_atom": 71}, "notes_on_the_results": {"notes": ["The values with spin–orbit coupling rest on a further run, with no atom moved. All the others leave it out. The states vary steeply with energy near the Fermi level, so their average can be far from the density at that level itself.", "With a gap as narrow as this crystal's, r²SCAN can put the wrong valley lowest, as it does in Ge.", "No moments survive from a start with parallel spins.", "The band gap is direct, at the zone-boundary point k = (1, 0, 0). The valence bands are as high at Γ, to within 0.01 eV. r²SCAN puts ytterbium's filled 4f states too high, so the real gap may be much wider than r²SCAN's. Here k is in the reciprocal axes of the conventional cell.", "With spin–orbit coupling it has no gap, as the valence and conduction bands touch."]}, "run_times": {"relaxation_and_ground_state": ["The learned potential PET-MAD, first guess at the structure, which DFT may not use (12 atoms): 11 s on 4 vCPUs (Intel Xeon).", "r²SCAN single point, 6 runs (12 atoms): from 7 s (75 k-points) to 32 s (288 k-points) on 4 vCPUs (Intel Xeon), summing to 99 s.", "r²SCAN relaxation (12 atoms, 120 k-points, 7 steps): 14 s on 16 vCPUs (Intel Xeon).", "r²SCAN single point with band energies (12 atoms, 144 k-points, bands at 232 k-points): 17 s on 16 vCPUs (Intel Xeon).", "r²SCAN single point with band energies, 2 runs (12 atoms, 144 k-points): 14 s (bands at 22 k-points) and 17 s (bands at 59 k-points) on 4 vCPUs (Intel Xeon).", "r²SCAN+SOC single point with band energies (12 atoms, 75 k-points, bands at 11 k-points): 13 s on 16 vCPUs (Intel Xeon).", "r²SCAN+SOC single point with density of states (12 atoms, 147 k-points, 1,176-point k-mesh for the density of states): 3.2 min on 16 vCPUs (Intel Xeon).", "Together these used 72 vCPU-minutes."]}}